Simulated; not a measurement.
{"formula": "In7GeIrO8", "space_group": "F-43m", "property": "effective masses", "method": {"name": "r²SCAN without spin–orbit coupling or phonons, as the bare bands' conductivity masses, averaged over each edge's carriers at 300 K", "program": "The DFT code and BoltzTraP2 26.3.1"}, "notes": ["The distance to the next band is the least at one k-point, among the states within 0.1 eV of the edge.", "Spin–orbit coupling on its heavy atoms can change the masses markedly.", "The remaining notes are on the crystal's structure and ground state.", "The gap of an oxide of Zn, Cd, In or tetravalent Sn in r²SCAN is often half the real one."], "caution": "Some of these results are doubtful; see the notes after them.", "values": {"electron_mass_mₑ": 0.14, "electron_density_of_states_mass_mₑ": 0.13, "effective_density_of_conduction_states_at_300_K_per_cm3": 1.2e+18, "conduction_bottom_at": "Γ", "distance_to_the_next_conduction_band_eV": 2.89, "hole_mass_mₑ": 5.2, "hole_density_of_states_mass_mₑ": 26, "effective_density_of_valence_states_at_300_K_per_cm3": 3.3e+21, "valence_top_at": "L", "distance_to_the_next_valence_band_eV": 0.0}, "structure": {"cell": {"a": 10.162}, "sites": [["In", "4a", 0, 0, 0], ["In", "24g", 0.5006, 0.25, 0.25], ["Ge", "4b", 0.5, 0.5, 0.5], ["Ir", "4c", 0.25, 0.25, 0.25], ["O", "16e", 0.6011, 0.6011, 0.6011], ["O", "16e", 0.8796, 0.8796, 0.8796]], "relaxed_in": "r²SCAN", "starting_structure": "a calculated one from the Materials Project"}, "ground_state": {"method": "r²SCAN", "program": "dft", "energy_above_hull_meV_per_atom": 0, "magnetic_order": "none"}, "notes_on_the_results": {"notes": ["Two bands meet at the valence top."], "on_the_method": {"known_error": "We have no test on bands as narrow as its holes', whose masses depend strongly on the functional, and whose real carriers often hop as small polarons, while in our tests the electrons' masses of 12 semiconductors were 8% off HSE06's."}}, "run_times": {"this_property": ["r²SCAN single point with band energies, 2 runs (17 atoms, 5×5×5 k-mesh): 12 s (bands at 1 k-point) and 24 s (bands at 16 k-points) on 4 vCPUs (AMD EPYC).", "r²SCAN single point with band energies, 5 runs (17 atoms, 5×5×5 k-mesh): from 18 s (bands at 88 k-points) to 41 s (bands at 320 k-points) on 16 vCPUs (AMD EPYC), summing to 2.4 min.", "BoltzTraP2, band interpolation and Boltzmann transport (17 atoms, 4 bands, 439 irreducible k-points): 12 s on 4 vCPUs (AMD EPYC).", "Together these used 42 vCPU-minutes."]}}